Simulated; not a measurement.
{"formula": "Rb2ReF7", "space_group": "C2/c", "property": "refractive index and optical absorption", "method": {"name": "r²SCAN by independent particles, moved to HSE06's gap, without excitons, local fields, phonons or spin–orbit coupling", "program": "dft", "known_error": "We have no test on magnets, and in our tests on 54 other crystals with direct gaps over 1.2 eV, it missed the refractive index measured below the gap by 3% on average."}, "notes": ["In a magnet one shift for all transitions is crude, and those within an ion's own shell, which colour many such crystals, are missing. If p, d or f levels of Re form a band edge, spin–orbit coupling mixes them, which can brighten a weak or forbidden transition, though not one that parity forbids, and can shrink the spread between polarisations.", "Spin–orbit coupling, which is left out, may change the gap and this spectrum.", "The onsets share the error of HSE06's gap. In our one test on a magnet of a 4d or 5d metal HSE06's gap was about 2 eV wider than the measured one, and in 44 magnetic insulators of 3d metals it missed by 0.7 eV on average.", "Coordinates of k are in the reciprocal axes of the conventional cell.", "The remaining notes are on the crystal's structure and ground state.", "With spin–orbit coupling a gap in r²SCAN is usually too narrow, so it needn't be nearer the real one than the gap without.", "The magnetic orders were compared without spin–orbit coupling, which is strong on Re, and can change which is lowest.", "r²SCAN can choose the wrong magnetic order, or give one to a crystal that really has none."], "caution": "Some of these results are doubtful; see the notes after them.", "structure": {"cell": {"a": 14.236, "b": 6.374, "c": 10.276, "beta": 134.67}, "sites": [["Rb", "8f", 0.1595, 0.1845, 0.2383], ["Re", "4e", 0, 0.7087, 0.25], ["F", "4e", 0, 0.4036, 0.25], ["F", "8f", 0.0828, 0.0414, 0.9073], ["F", "8f", 0.0937, 0.2976, 0.6753], ["F", "8f", 0.1597, 0.3833, 0.9921]], "relaxed_in": "r²SCAN", "starting_structure": "a calculated one from the Alexandria database"}, "values": {"refractive_index_at_long_wavelengths": 1.53, "electronic_permittivity": 2.35, "refractive_index_at_589_nm": 1.55, "refractive_index_at_589_nm_by_polarisation": {"along a": 1.52, "along b": 1.56, "perpendicular to the ab plane": 1.56}, "birefringence_at_long_wavelengths": 0.034, "birefringence_at_589_nm": 0.036, "abbe_number": 62, "onset_of_direct_absorption_at_1_per_μm_eV": 6.97, "onset_above_band_gap_eV": 3.32, "onset_of_direct_absorption_at_10_per_μm_eV": 7.33, "direct_absorption_at_589_nm_per_μm": 0, "efficiency_of_an_ideal_solar_cell_0.5_μm_thick_by_direct_absorption_percent": 0.2}, "ground_state": {"method": "r²SCAN", "program": "dft", "energy_above_hull_meV_per_atom": 17, "magnetic_order": "antiferromagnetic", "kind_of_order_is_decided_in_this_method": false}, "notes_on_the_results": {"notes": ["Every transition is moved up by 1.47 eV, which makes the least direct gap 3.66 eV, as in HSE06. That is also its band gap, to within 0.02 eV.", "The transition across r²SCAN's least direct gap, at the zone-boundary point k = (0.5, 0.5, 0), is forbidden or nearly so: its Kane energy 2|p|²/m is under 0.01 eV. No transition at that point up to 3.0 eV higher has a mean Kane energy of 1 eV.", "Direct absorption that is under 1 per μm, but can still matter in a thick piece, begins at the least direct gap of 3.66 eV.", "Some polarisation reaches 1 per μm at 3.66 eV, but from 4.77 to 6.94 eV none does, and only at 7.02 eV do they all. The first polarisation lies along c and the last at 9° from c, 9° apart. In between, the strongest absorption falls back to 0.00 per μm, at 4.02 eV.", "Up to 11 eV, the mean ε₂, smoothed by 0.1 eV, has peaks of 2.3 at 7.9 eV, 2.0 at 9.5 eV, 3.1 at 10.0 eV and 3.5 at 10.8 eV.", "A weaker band lies below the main absorption, and the onset at 1 per μm may be either's.", "The remaining notes are on the crystal's structure and ground state.", "The crystal lies 17 meV per atom above another structure of this formula, one built by analogy with a form of Rb₂TaF₇, in space group Pmmn.", "The magnetic order is undecided, since the lowest states are too close to rank with confidence.", "Without a U, the gap in r²SCAN of a compound with moments on an open d shell can be several times too narrow."]}, "run_times": {"this_property": ["HSE06 single point with band energies (20 atoms, 24 k-points, bands at 4 k-points, spin-polarised): 1.8 min on 16 vCPUs (Intel Xeon).", "r²SCAN single point with independent-particle optics (20 atoms, 135 k-points, 160 bands, k·p interpolation between the k-points, spin-polarised): 3.1 min on 16 vCPUs (Intel Xeon).", "r²SCAN single point with independent-particle optics (20 atoms, 135 k-points, 1 k-point for the optics, 41 empty bands, spin-polarised): 45 s on 16 vCPUs (AMD EPYC).", "Together these used 90 vCPU-minutes."]}}